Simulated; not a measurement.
{"material": "amorphous Ga₀.₇Hf₀.₃O₁.₆₅ on Si₃Ge", "family": "amorphous insulators on silicon, germanium and other cubic channels", "design": {"channel": "Si3Ge", "host": "Ga", "guest": "Hf", "share": 0.3, "nitrogen": 0}, "what": "one periodic stack of amorphous Ga₀.₇Hf₀.₃O₁.₆₅ and Si₃Ge(001), with two interfaces", "formula": "Ga34Hf15Ge24O97Si64", "method": "A stack is periodic, with two abrupt interfaces on Si₃Ge(001), and has no native oxide, interlayer, hydrogen or fixed charge. The insulator has just enough extra anions to take the electrons of the faces' cut bonds. The channel is an unstrained, ordered cell of eight atoms, and not a random alloy. The insulator was melted and quenched between the faces by the learned potential PET-MAD, with every mass set to 25 u, under restraints that keep the channel whole, its back bonds free of anions, the anions apart and the film unpolarised. Then r²SCAN relaxed it for up to about eight steps at one k-point, with the channel's inner planes held, and lined up the two sides by the potentials at their atoms. The insulator's edges are medians over 6 cells of the glass alone, which PET-MAD quenched and r²SCAN relaxed. They are from PBE0 with 1/ε∞ of exact exchange, in one snapshot of PET-MAD's zero-point and 300 K vibrations. The channel's edges are HSE06's at r²SCAN's lattice, with the valence edge raised as spin–orbit coupling raises r²SCAN's. The code is our DFT code, but for the channel's lattice and spin–orbit shift and the glass's ε∞, which are VASP's.", "check_against_measurements": {"summary": "This method failed its check, against internal photoemission from one group on 12 channels and photoemission from seven groups on silicon. Between channels, a change in the insulator's conduction edge over the channel's valence edge was 0.68 eV off (root mean square), where 0.5 was allowed and predicting no change gives 0.70. A change of insulator was 0.69 eV off for electrons, against 0.64, and 0.87 for holes, against 0.92. Without silica, both were about twice as far off as predicting no change. Against internal photoemission, the conduction edges of insulators other than silica lay 0.5 eV too low on silicon, on average, and 0.5 eV too high on germanium. Barriers for holes were 0.7 eV too high on average, and Al₂O₃'s and HfO₂'s on silicon 0.9 to 2.3 eV too high. Nine of the alloy channels weren't compared, SiGe among them. The channel's gap, which the barrier for electrons subtracts, is unchecked, as are the density, the permittivity and the bonds.", "properties": {}}, "caveats": ["The potential feels no long-range field, and it sets where the ions near the interface end up, and so the interface's dipole. Melting eight pairs again in r²SCAN moved their mean barriers by up to 0.7 eV, and the standard errors leave that out.", "A stack has a gap if r²SCAN gives it over 0.3 eV at its one k-point. The others are averaged in, and the mean is unsound if they are the majority.", "By our own rule, a cell is partly crystallised if its cations' strongest Bragg peak is over half a perfect crystal's. Glassy ones have 0.15 to 0.4 of it, and some lie between.", "The hybrid's gaps of these glasses can miss those of real films by about 2 eV either way. Silica's is 9.9 eV against a measured 8.9 (Afanas'ev and Stesmans, 2000)."], "this_stack": {"electron_barrier_ev": 0.632, "hole_barrier_ev": 3.737, "r2scan_gap_at_one_k_point_ev": 0.047}, "mean_of_all_stacks": {"electron_barrier_ev": 0.221, "hole_barrier_ev": 4.148, "percent_with_a_gap": 50.0}, "partly_crystallised": false, "strongest_bragg_peak_of_the_cations": 0.223, "mean_atom_of_the_channel_faces": {"bonds_to_insulator_anions": 2.062, "bonds_to_insulator_cations": 0.0, "bonds_along_the_face": 0.0, "share_with_under_four_bonds": 0.0}, "largest_force_left_ev_angstrom": 0.093, "quench_ps": 13.8, "structure_from_learned_potential": {"lattice_angstrom": [[10.99, 0.0, 0.0], [0.0, 10.99, 0.0], [0.0, 0.0, 32.513]], "sites_fractional": [["Si", 0.023, 0.0251, 0.4254], ["Si", 0.2415, 0.2213, 0.4257], ["Si", 0.9931, 0.4818, 0.4208], ["Si", 0.2775, 0.7751, 0.4217], ["Si", 0.4825, 0.9823, 0.4169], ["Si", 0.784, 0.2773, 0.4231], ["Si", 0.5208, 0.5207, 0.4265], ["Si", 0.7292, 0.726, 0.4211], ["Ge", 0.1323, 0.3652, 0.3816], ["Si", 0.3756, 0.1261, 0.3781], ["Ge", 0.1218, 0.8746, 0.3824], ["Si", 0.3813, 0.6261, 0.3817], ["Ge", 0.626, 0.3744, 0.3833], ["Si", 0.8841, 0.1309, 0.3811], ["Ge", 0.6253, 0.8681, 0.3783], ["Si", 0.8782, 0.6231, 0.3806], ["Si", 0.0033, 0.2505, 0.3373], ["Ge", 0.248, 0.9996, 0.3375], ["Si", 0.9991, 0.75, 0.339], ["Ge", 0.2529, 0.5007, 0.3396], ["Si", 0.5017, 0.2522, 0.3388], ["Ge", 0.7544, 0.0033, 0.3393], ["Si", 0.4983, 0.7469, 0.3367], ["Ge", 0.7503, 0.5001, 0.3381], ["Si", 0.1236, 0.1264, 0.2958], ["Si", 0.3764, 0.3736, 0.2958], ["Si", 0.1236, 0.6264, 0.2958], ["Si", 0.3764, 0.8736, 0.2958], ["Si", 0.6236, 0.1264, 0.2958], ["Si", 0.8764, 0.3736, 0.2958], ["Si", 0.6236, 0.6264, 0.2958], ["Si", 0.8764, 0.8736, 0.2958], ["Si", 0.9986, 0.0014, 0.2544], ["Si", 0.2514, 0.2486, 0.2544], ["Si", 0.9986, 0.5014, 0.2544], ["Si", 0.2514, 0.7486, 0.2544], ["Si", 0.4986, 0.0014, 0.2544], ["Si", 0.7514, 0.2486, 0.2544], ["Si", 0.4986, 0.5014, 0.2544], ["Si", 0.7514, 0.7486, 0.2544], ["Ge", 0.1236, 0.3736, 0.2122], ["Si", 0.3764, 0.1264, 0.2122], ["Ge", 0.1236, 0.8736, 0.2122], ["Si", 0.3764, 0.6264, 0.2122], ["Ge", 0.6236, 0.3736, 0.2122], ["Si", 0.8764, 0.1264, 0.2122], ["Ge", 0.6236, 0.8736, 0.2122], ["Si", 0.8764, 0.6264, 0.2122], ["Si", 0.9986, 0.2486, 0.169], ["Ge", 0.2514, 0.0014, 0.169], ["Si", 0.9986, 0.7486, 0.169], ["Ge", 0.2514, 0.5014, 0.169], ["Si", 0.4986, 0.2486, 0.169], ["Ge", 0.7514, 0.0014, 0.169], ["Si", 0.4986, 0.7486, 0.169], ["Ge", 0.7514, 0.5014, 0.169], ["Si", 0.1236, 0.1264, 0.1268], ["Si", 0.3764, 0.3736, 0.1268], ["Si", 0.1236, 0.6264, 0.1268], ["Si", 0.3764, 0.8736, 0.1268], ["Si", 0.6236, 0.1264, 0.1268], ["Si", 0.8764, 0.3736, 0.1268], ["Si", 0.6236, 0.6264, 0.1268], ["Si", 0.8764, 0.8736, 0.1268], ["Si", 0.9957, 0.0015, 0.0832], ["Si", 0.2605, 0.2445, 0.0868], ["Si", 0.9987, 0.498, 0.0868], ["Si", 0.253, 0.7517, 0.0848], ["Si", 0.502, 0.9984, 0.0825], ["Si", 0.7492, 0.2519, 0.083], ["Si", 0.4983, 0.501, 0.0836], ["Si", 0.7522, 0.749, 0.083], ["Ge", 0.1323, 0.3717, 0.0491], ["Si", 0.3851, 0.1348, 0.0401], ["Ge", 0.1192, 0.8679, 0.0409], ["Si", 0.3894, 0.6417, 0.0422], ["Ge", 0.6185, 0.3722, 0.0381], ["Si", 0.872, 0.1282, 0.0396], ["Ge", 0.6182, 0.8631, 0.0376], ["Si", 0.8802, 0.6174, 0.0425], ["Si", 0.0275, 0.2387, 0.0056], ["Ge", 0.2354, 0.0213, 0.0012], ["Si", 0.0189, 0.7155, 0.9991], ["Ge", 0.2363, 0.5213, 0.0069], ["Si", 0.5216, 0.2343, 0.9897], ["Ge", 0.7321, 0.0143, 0.9915], ["Si", 0.5283, 0.7085, 0.9814], ["Ge", 0.7406, 0.51, 0.9949], ["O", 0.4882, 0.172, 0.8158], ["Ga", 0.4532, 0.6375, 0.5661], ["O", 0.2357, 0.7277, 0.4656], ["Ga", 0.7338, 0.9556, 0.7564], ["O", 0.9271, 0.6108, 0.6973], ["O", 0.8355, 0.5345, 0.7637], ["Ga", 0.3726, 0.2332, 0.904], ["Ga", 0.5819, 0.3356, 0.7115], ["O", 0.4238, 0.6333, 0.6245], ["O", 0.4656, 0.4681, 0.4686], ["O", 0.2534, 0.5453, 0.8881], ["O", 0.8678, 0.3204, 0.8158], ["O", 0.935, 0.2123, 0.8981], ["O", 0.3072, 0.2656, 0.4668], ["O", 0.0211, 0.9805, 0.7342], ["O", 0.7597, 0.8217, 0.6242], ["O", 0.3566, 0.2644, 0.5742], ["O", 0.8407, 0.8348, 0.5455], ["O", 0.4322, 0.6124, 0.9618], ["Ga", 0.0135, 0.3619, 0.5325], ["O", 0.6213, 0.424, 0.8217], ["O", 0.4344, 0.1278, 0.6335], ["O", 0.9879, 0.8791, 0.6617], ["O", 0.1527, 0.1464, 0.6372], ["Hf", 0.414, 0.4938, 0.9167], ["O", 0.6331, 0.1979, 0.6815], ["O", 0.3403, 0.5132, 0.7909], ["O", 0.3053, 0.0328, 0.7878], ["O", 0.5206, 0.8288, 0.9525], ["O", 0.5288, 0.2286, 0.5209], ["Hf", 0.411, 0.9127, 0.9147], ["O", 0.4904, 0.4759, 0.5582], ["Ga", 0.841, 0.9092, 0.4945], ["Ga", 0.2998, 0.2262, 0.6263], ["O", 0.2981, 0.0024, 0.9525], ["O", 0.2545, 0.3019, 0.7988], ["Hf", 0.9037, 0.4278, 0.7127], ["O", 0.3314, 0.7716, 0.8144], ["O", 0.1566, 0.6538, 0.6448], ["O", 0.5405, 0.5854, 0.8901], ["O", 0.6785, 0.6628, 0.6939], ["O", 0.8118, 0.6059, 0.8475], ["O", 0.2011, 0.257, 0.9052], ["Ga", 0.0031, 0.706, 0.6578], ["O", 0.0226, 0.3256, 0.6791], ["O", 0.2851, 0.8029, 0.8972], ["O", 0.053, 0.1121, 0.8124], ["Ga", 0.1786, 0.4546, 0.7912], ["Ga", 0.9555, 0.7332, 0.5665], ["O", 0.0148, 0.6139, 0.5337], ["Ga", 0.7951, 0.6686, 0.7325], ["O", 0.073, 0.5368, 0.457], ["O", 0.9663, 0.9804, 0.4681], ["O", 0.4451, 0.9915, 0.7147], ["O", 0.2673, 0.8895, 0.6522], ["Ga", 0.0104, 0.2373, 0.6315], ["O", 0.0954, 0.4211, 0.7428], ["Ga", 0.7426, 0.2195, 0.6394], ["O", 0.3565, 0.6205, 0.7026], ["Ga", 0.9937, 0.9637, 0.7892], ["Ga", 0.5016, 0.1654, 0.5761], ["O", 0.922, 0.6363, 0.613], ["O", 0.7504, 0.3374, 0.7347], ["Ga", 0.8563, 0.4824, 0.615], ["O", 0.6273, 0.6235, 0.4346], ["O", 0.9998, 0.4553, 0.8982], ["Hf", 0.3881, 0.8149, 0.6983], ["O", 0.1336, 0.1213, 0.4348], ["O", 0.2772, 0.3651, 0.6629], ["Ga", 0.97, 0.5764, 0.8611], ["O", 0.6909, 0.0342, 0.6213], ["O", 0.5828, 0.9652, 0.7825], ["O", 0.5431, 0.0419, 0.4556], ["O", 0.661, 0.6435, 0.9782], ["O", 0.4686, 0.2443, 0.7446], ["Ga", 0.376, 0.5081, 0.6616], ["O", 0.9588, 0.3572, 0.5935], ["Ga", 0.6434, 0.5676, 0.85], ["Ga", 0.6295, 0.1272, 0.4927], ["O", 0.4167, 0.3586, 0.8687], ["O", 0.2397, 0.4518, 0.522], ["O", 0.8871, 0.1269, 0.641], ["Ga", 0.5015, 0.8207, 0.8084], ["Hf", 0.8727, 0.1607, 0.8395], ["O", 0.5221, 0.4209, 0.6595], ["Ga", 0.1886, 0.1559, 0.7835], ["O", 0.2999, 0.6891, 0.5522], ["O", 0.1212, 0.6176, 0.9841], ["Hf", 0.2003, 0.7058, 0.8576], ["O", 0.4479, 0.0918, 0.8964], ["Ga", 0.1538, 0.4252, 0.9176], ["O", 0.84, 0.037, 0.7899], ["Ga", 0.7833, 0.7635, 0.8242], ["Hf", 0.1704, 0.6068, 0.5057], ["Hf", 0.4491, 0.3483, 0.8027], ["O", 0.0955, 0.5627, 0.8226], ["O", 0.0971, 0.8451, 0.8092], ["O", 0.7644, 0.4378, 0.9454], ["O", 0.6194, 0.1307, 0.9752], ["Hf", 0.5551, 0.0345, 0.6674], ["O", 0.6419, 0.2684, 0.5955], ["Hf", 0.6326, 0.7018, 0.6376], ["Ga", 0.0812, 0.1448, 0.9213], ["O", 0.7257, 0.9692, 0.7003], ["Ga", 0.831, 0.9563, 0.6546], ["O", 0.7249, 0.0109, 0.5183], ["O", 0.6978, 0.5422, 0.6055], ["O", 0.0554, 0.9933, 0.9037], ["O", 0.7399, 0.2198, 0.4651], ["Ga", 0.2405, 0.8775, 0.7836], ["O", 0.3782, 0.8823, 0.4284], ["O", 0.9501, 0.7683, 0.9601], ["O", 0.5116, 0.9077, 0.8581], ["O", 0.031, 0.7217, 0.8814], ["O", 0.885, 0.384, 0.4331], ["O", 0.264, 0.439, 0.9595], ["O", 0.578, 0.75, 0.5726], ["Ga", 0.4363, 0.5927, 0.7525], ["O", 0.7846, 0.7944, 0.4596], ["O", 0.0904, 0.8218, 0.5807], ["O", 0.711, 0.1318, 0.8587], ["O", 0.1892, 0.1574, 0.7236], ["O", 0.4614, 0.3057, 0.9492], ["Hf", 0.2336, 0.7656, 0.6071], ["O", 0.8414, 0.8773, 0.8571], ["O", 0.6251, 0.7054, 0.8159], ["O", 0.4736, 0.7575, 0.7522], ["Ga", 0.7529, 0.4034, 0.7877], ["Ga", 0.5798, 0.4216, 0.6042], ["O", 0.5205, 0.0067, 0.5626], ["O", 0.535, 0.4602, 0.749], ["Ga", 0.8902, 0.3526, 0.9266], ["Ga", 0.4598, 0.0832, 0.7655], ["O", 0.8075, 0.3842, 0.6587], ["Hf", 0.9262, 0.8767, 0.9118], ["O", 0.1116, 0.1312, 0.9809], ["O", 0.8112, 0.8006, 0.7674], ["Ga", 0.5626, 0.0702, 0.8533], ["Hf", 0.6689, 0.9134, 0.5712], ["O", 0.0064, 0.3273, 0.966], ["O", 0.8055, 0.9736, 0.9453], ["Hf", 0.3925, 0.3582, 0.5132], ["Ga", 0.1708, 0.3153, 0.7055], ["O", 0.2297, 0.865, 0.727], ["Hf", 0.1351, 0.9881, 0.6903], ["O", 0.5222, 0.8473, 0.6557]]}, "structure_after_r2scan": {"lattice_angstrom": [[10.99, 0.0, 0.0], [0.0, 10.99, 0.0], [0.0, 0.0, 32.513]], "sites_fractional": [["Si", 0.017, 0.0253, 0.4274], ["Si", 0.2357, 0.2184, 0.4262], ["Si", 0.9868, 0.4805, 0.4213], ["Si", 0.2766, 0.774, 0.4235], ["Si", 0.4777, 0.981, 0.4188], ["Si", 0.7808, 0.2763, 0.4251], ["Si", 0.5179, 0.5214, 0.4274], ["Si", 0.7255, 0.7248, 0.4231], ["Ge", 0.1294, 0.3657, 0.3822], ["Si", 0.3719, 0.1243, 0.3789], ["Ge", 0.1185, 0.8735, 0.3845], ["Si", 0.3788, 0.6262, 0.3824], ["Ge", 0.6222, 0.3727, 0.3846], ["Si", 0.88, 0.1299, 0.3823], ["Ge", 0.6232, 0.8688, 0.3796], ["Si", 0.8747, 0.6241, 0.3814], ["Si", 0.0013, 0.2485, 0.3382], ["Ge", 0.2452, 0.9974, 0.3383], ["Si", 0.9977, 0.7491, 0.3395], ["Ge", 0.2521, 0.5001, 0.3397], ["Si", 0.4994, 0.2501, 0.3392], ["Ge", 0.7528, 0.0022, 0.3395], ["Si", 0.4977, 0.7465, 0.3376], ["Ge", 0.7482, 0.4988, 0.339], ["Si", 0.1236, 0.1264, 0.2958], ["Si", 0.3764, 0.3736, 0.2958], ["Si", 0.1236, 0.6264, 0.2958], ["Si", 0.3764, 0.8736, 0.2958], ["Si", 0.6236, 0.1264, 0.2958], ["Si", 0.8764, 0.3736, 0.2958], ["Si", 0.6236, 0.6264, 0.2958], ["Si", 0.8764, 0.8736, 0.2958], ["Si", 0.9986, 0.0014, 0.2544], ["Si", 0.2514, 0.2486, 0.2544], ["Si", 0.9986, 0.5014, 0.2544], ["Si", 0.2514, 0.7486, 0.2544], ["Si", 0.4986, 0.0014, 0.2544], ["Si", 0.7514, 0.2486, 0.2544], ["Si", 0.4986, 0.5014, 0.2544], ["Si", 0.7514, 0.7486, 0.2544], ["Ge", 0.1236, 0.3736, 0.2122], ["Si", 0.3764, 0.1264, 0.2122], ["Ge", 0.1236, 0.8736, 0.2122], ["Si", 0.3764, 0.6264, 0.2122], ["Ge", 0.6236, 0.3736, 0.2122], ["Si", 0.8764, 0.1264, 0.2122], ["Ge", 0.6236, 0.8736, 0.2122], ["Si", 0.8764, 0.6264, 0.2122], ["Si", 0.9986, 0.2486, 0.169], ["Ge", 0.2514, 0.0014, 0.169], ["Si", 0.9986, 0.7486, 0.169], ["Ge", 0.2514, 0.5014, 0.169], ["Si", 0.4986, 0.2486, 0.169], ["Ge", 0.7514, 0.0014, 0.169], ["Si", 0.4986, 0.7486, 0.169], ["Ge", 0.7514, 0.5014, 0.169], ["Si", 0.1236, 0.1264, 0.1268], ["Si", 0.3764, 0.3736, 0.1268], ["Si", 0.1236, 0.6264, 0.1268], ["Si", 0.3764, 0.8736, 0.1268], ["Si", 0.6236, 0.1264, 0.1268], ["Si", 0.8764, 0.3736, 0.1268], ["Si", 0.6236, 0.6264, 0.1268], ["Si", 0.8764, 0.8736, 0.1268], ["Si", 0.9943, 0.0027, 0.084], ["Si", 0.2587, 0.2457, 0.0874], ["Si", 0.9981, 0.4985, 0.0876], ["Si", 0.2509, 0.7541, 0.0851], ["Si", 0.5006, 0.9992, 0.0835], ["Si", 0.7458, 0.2541, 0.0838], ["Si", 0.4961, 0.5018, 0.0843], ["Si", 0.7509, 0.7501, 0.0839], ["Ge", 0.129, 0.3708, 0.0498], ["Si", 0.3805, 0.133, 0.0414], ["Ge", 0.1151, 0.8696, 0.0415], ["Si", 0.3844, 0.6398, 0.043], ["Ge", 0.6137, 0.3733, 0.0388], ["Si", 0.8685, 0.1302, 0.0412], ["Ge", 0.6171, 0.8654, 0.039], ["Si", 0.8788, 0.6186, 0.0444], ["Si", 0.0218, 0.2398, 0.0069], ["Ge", 0.2298, 0.022, 0.0032], ["Si", 0.0142, 0.7173, 0.0012], ["Ge", 0.2311, 0.5206, 0.0085], ["Si", 0.5147, 0.2308, 0.993], ["Ge", 0.7299, 0.0164, 0.9954], ["Si", 0.5223, 0.6895, 0.9866], ["Ge", 0.7398, 0.5123, 0.9984], ["O", 0.4704, 0.1693, 0.8183], ["Ga", 0.4397, 0.636, 0.567], ["O", 0.2328, 0.7234, 0.4671], ["Ga", 0.7095, 0.9541, 0.758], ["O", 0.9082, 0.6103, 0.6982], ["O", 0.8181, 0.5363, 0.7653], ["Ga", 0.361, 0.2231, 0.9071], ["Ga", 0.5642, 0.3338, 0.7132], ["O", 0.4112, 0.6298, 0.6257], ["O", 0.4618, 0.4693, 0.4699], ["O", 0.2419, 0.5365, 0.89], ["O", 0.8437, 0.3251, 0.821], ["O", 0.9212, 0.2117, 0.9002], ["O", 0.3019, 0.2632, 0.4674], ["O", 0.9889, 0.0059, 0.7283], ["O", 0.7402, 0.8182, 0.6269], ["O", 0.3432, 0.2628, 0.5753], ["O", 0.828, 0.8332, 0.5472], ["O", 0.4652, 0.5632, 0.9683], ["Ga", 0.0007, 0.3636, 0.5323], ["O", 0.6022, 0.4262, 0.8237], ["O", 0.4145, 0.1268, 0.6361], ["O", 0.9699, 0.8751, 0.6628], ["O", 0.1346, 0.1481, 0.6387], ["Hf", 0.406, 0.4816, 0.9184], ["O", 0.6156, 0.1936, 0.6846], ["O", 0.3239, 0.5164, 0.7939], ["O", 0.2841, 0.0354, 0.7901], ["O", 0.4931, 0.8046, 0.9568], ["O", 0.5197, 0.2271, 0.5228], ["Hf", 0.3985, 0.901, 0.9178], ["O", 0.4766, 0.4743, 0.5598], ["Ga", 0.8306, 0.9105, 0.496], ["Ga", 0.2835, 0.2273, 0.6269], ["O", 0.2888, 0.9983, 0.9543], ["O", 0.2388, 0.3042, 0.8015], ["Hf", 0.8852, 0.4279, 0.7138], ["O", 0.3024, 0.779, 0.8178], ["O", 0.1418, 0.6538, 0.6461], ["O", 0.5059, 0.5933, 0.8872], ["O", 0.6563, 0.6614, 0.6964], ["O", 0.7927, 0.6067, 0.8499], ["O", 0.19, 0.2525, 0.908], ["Ga", 0.9862, 0.7034, 0.6579], ["O", 0.0063, 0.3311, 0.6789], ["O", 0.2705, 0.7914, 0.9025], ["O", 0.0298, 0.1229, 0.8101], ["Ga", 0.1632, 0.4557, 0.792], ["Ga", 0.9411, 0.7274, 0.5666], ["O", 0.0082, 0.6079, 0.5359], ["Ga", 0.7773, 0.6692, 0.7334], ["O", 0.0636, 0.5332, 0.4589], ["O", 0.958, 0.9812, 0.4702], ["O", 0.4287, 0.9917, 0.7167], ["O", 0.2484, 0.8889, 0.6529], ["Ga", 0.9905, 0.2386, 0.632], ["O", 0.0767, 0.4186, 0.7446], ["Ga", 0.7248, 0.2157, 0.6421], ["O", 0.3381, 0.6209, 0.7039], ["Ga", 0.9689, 0.9806, 0.7829], ["Ga", 0.4862, 0.1639, 0.5768], ["O", 0.9061, 0.6317, 0.6134], ["O", 0.7335, 0.3377, 0.7373], ["Ga", 0.837, 0.4792, 0.6156], ["O", 0.6247, 0.6222, 0.437], ["O", 0.9873, 0.457, 0.8999], ["Hf", 0.3635, 0.8181, 0.7006], ["O", 0.128, 0.1205, 0.4377], ["O", 0.2606, 0.3665, 0.6634], ["Ga", 0.9529, 0.5762, 0.8618], ["O", 0.6777, 0.0315, 0.6237], ["O", 0.5609, 0.9639, 0.7855], ["O", 0.5381, 0.0429, 0.4573], ["O", 0.6678, 0.6557, 0.9867], ["O", 0.4527, 0.244, 0.7478], ["Ga", 0.3595, 0.5085, 0.6627], ["O", 0.9384, 0.3553, 0.5933], ["Ga", 0.6216, 0.5719, 0.8509], ["Ga", 0.6237, 0.1299, 0.4936], ["O", 0.408, 0.3486, 0.872], ["O", 0.2318, 0.4491, 0.5229], ["O", 0.8713, 0.1272, 0.6452], ["Ga", 0.4781, 0.8192, 0.8103], ["Hf", 0.8541, 0.1622, 0.8415], ["O", 0.5047, 0.4194, 0.6619], ["Ga", 0.1715, 0.1612, 0.7836], ["O", 0.2859, 0.6874, 0.554], ["O", 0.1172, 0.6195, 0.9869], ["Hf", 0.1911, 0.6941, 0.8615], ["O", 0.4375, 0.0828, 0.8997], ["Ga", 0.1408, 0.4204, 0.9193], ["O", 0.8134, 0.0398, 0.7914], ["Ga", 0.7662, 0.7644, 0.8253], ["Hf", 0.1617, 0.6031, 0.506], ["Hf", 0.4329, 0.346, 0.8047], ["O", 0.0803, 0.5615, 0.8242], ["O", 0.0589, 0.8578, 0.8042], ["O", 0.7553, 0.4405, 0.9483], ["O", 0.615, 0.1295, 0.9792], ["Hf", 0.5363, 0.031, 0.668], ["O", 0.6228, 0.2656, 0.599], ["Hf", 0.6115, 0.6995, 0.6398], ["Ga", 0.0679, 0.1422, 0.9227], ["O", 0.7048, 0.9643, 0.7021], ["Ga", 0.8139, 0.9534, 0.6571], ["O", 0.7139, 0.0112, 0.5207], ["O", 0.6789, 0.54, 0.6086], ["O", 0.0414, 0.9926, 0.904], ["O", 0.7365, 0.2237, 0.4682], ["Ga", 0.211, 0.8826, 0.7857], ["O", 0.3762, 0.8808, 0.4325], ["O", 0.9457, 0.7682, 0.9618], ["O", 0.4936, 0.9008, 0.8606], ["O", 0.0197, 0.7205, 0.8818], ["O", 0.8809, 0.3832, 0.4355], ["O", 0.254, 0.4407, 0.9606], ["O", 0.5623, 0.7496, 0.5747], ["Ga", 0.4177, 0.5917, 0.7536], ["O", 0.7783, 0.7904, 0.4627], ["O", 0.072, 0.82, 0.5829], ["O", 0.6941, 0.1283, 0.8613], ["O", 0.1764, 0.1623, 0.7245], ["O", 0.4498, 0.2957, 0.9522], ["Hf", 0.217, 0.7648, 0.6076], ["O", 0.8145, 0.8718, 0.8621], ["O", 0.6064, 0.7078, 0.8167], ["O", 0.4448, 0.7584, 0.7554], ["Ga", 0.7351, 0.4071, 0.7897], ["Ga", 0.5617, 0.4194, 0.6061], ["O", 0.5072, 0.0037, 0.5671], ["O", 0.5156, 0.4585, 0.7509], ["Ga", 0.8788, 0.3542, 0.928], ["Ga", 0.4393, 0.0823, 0.7674], ["O", 0.7893, 0.3826, 0.6604], ["Hf", 0.9135, 0.8746, 0.9135], ["O", 0.1034, 0.1304, 0.9825], ["O", 0.7905, 0.8014, 0.7687], ["Ga", 0.546, 0.0647, 0.855], ["Hf", 0.6569, 0.9105, 0.5726], ["O", 0.9978, 0.3282, 0.9672], ["O", 0.7997, 0.9732, 0.9488], ["Hf", 0.3852, 0.358, 0.5125], ["Ga", 0.1526, 0.3181, 0.7055], ["O", 0.2058, 0.8777, 0.7282], ["Hf", 0.1152, 0.9955, 0.6884], ["O", 0.4999, 0.844, 0.6587]]}, "definitions": "The barrier for holes is the channel's valence edge less the insulator's, and that for electrons is the insulator's conduction edge less the channel's. By our own rule, the glass's valence edge passes over one filled level for every 20 anions, which in oxides usually puts it 0.2 to 0.7 eV under the highest, and with nitrogen can put it further. Its conduction edge passes over up to as many empty levels that are spread over fewer than ten atoms.", "run_times": ["r²SCAN and HSE06 on the channel's crystal in our DFT code (8 atoms): 120 s on 16 vCPUs (Intel Xeon).", "melt, quench and vibrations of the glass with PET-MAD, 6 runs (114 atoms): 2,426 to 3,129 s each on 4 vCPUs (AMD EPYC).", "r²SCAN relaxation of the glass in our DFT code, 6 runs (114 atoms): 169 to 341 s each on 16 vCPUs (AMD EPYC, Intel Xeon).", "levels of the glass in our DFT code, once with HSE06 and twice with dielectric-dependent PBE0, 6 runs (114 atoms): 512 to 925 s each on 16 vCPUs (AMD EPYC, Intel Xeon).", "melt and quench of the insulator on the channel with PET-MAD, 10 runs (234 atoms): 522 to 1,609 s each on 16 vCPUs (AMD EPYC, Intel Xeon).", "r²SCAN relaxation of the stack in our DFT code, 10 runs (234 atoms): 173 to 796 s each on 16 vCPUs (AMD EPYC, Intel Xeon)."]}